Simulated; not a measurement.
{"formula": "Pt2Sn3", "space_group": "P6_3/mmc", "property": "optical response and colour of a metal", "method": {"name": "r²SCAN", "program": "dft", "known_error": "In our tests on 21 metals, its reflectance near 633 nm missed the measured one by 4 percentage points in the median, but by 19 to 28 in copper, TiN and AuAl₂, and in an earlier test by 38 in VN."}, "notes": ["The spectrum is that of independent particles, without local fields or spin–orbit coupling. The free electrons' damping isn't calculated, but taken as 0.1 eV. The transitions between bands are smeared by 0.1 eV, and their lifetimes, which would smooth peaks and dips, are left out.", "A reflectance is a flat surface's at normal incidence, and the colour is that of its mirror reflection in daylight. They and ε are means over polarisations. The film is free-standing and has that mean ε, and the sunlight is AM1.5G. The sphere is far smaller than the wavelength, and a value for a range is a mean over photon energy. The dip is the lowest clear local minimum from 390 to 750 nm, and its place is only rough.", "The lowest plasmon is taken as the first energy at which ε₁ rises through zero with an ε₂ under 2, or under 5 if that zero is sharp. The strongest peak of energy loss can lie far higher. Over 8 eV ε₁ often grazes zero, so the plasmon can be many eV wide, and another zero could have counted. Its energy hasn't been tested against measurement."], "structure": {"cell": {"a": 4.368, "c": 13.068}, "sites": [["Pt", "4f", "1/3", "2/3", 0.1428], ["Sn", "2b", 0, 0, 0.25], ["Sn", "4f", "1/3", "2/3", 0.5714]], "relaxed_in": "r²SCAN", "starting_structure": "a measured one from the Crystallography Open Database"}, "values": {"unscreened_plasma_energy_of_free_electrons_eV": 5.66, "least_unscreened_plasma_energy_over_polarisations_eV": 4.09, "polarisation_of_plasmon_and_onset": "across c", "lowest_plasmon_eV": 14.89, "interband_onset_eV": null, "reflectance_percent": {"450 nm": 64, "550 nm": 58, "633 nm": 57, "650 nm": 58}, "permittivity_at_633_nm": {"ε1": -2.3, "ε2": 23}, "dip_in_reflectance": {"wavelength_nm": 580, "reflectance_percent": 57}, "interband_ε2": {"0.5 eV": 43, "0.75 eV": 40, "1 eV": 28, "1.25 eV": 25, "1.5 eV": 25, "2 eV": 22, "3 eV": 15, "5 eV": 8.4}, "plasmonic_quality_−ε1/ε2_at_633_nm": 0.1, "colour_CIELAB": {"L*": 81, "a*": -1, "b*": -5, "C*": 5}, "sunlight_absorbed_by_an_opaque_piece_percent": 37, "daylight_through_a_10_nm_film_percent": 19, "width_of_hyperbolic_range_eV": 0.0, "absorption_of_a_small_sphere_in_water_um2_per_um3": {"400 to 700 nm": 12, "700 to 1350 nm": 4.9}, "mean_interband_ε2_from_800_to_2500_nm": 32}, "ground_state": {"method": "r²SCAN", "program": "dft", "energy_above_hull_meV_per_atom": 0, "magnetic_order": "none"}, "notes_on_the_results": {"notes": ["The free electrons' plasma energy is 5.66 eV (6.3 across c and 4.1 along c). The plasmon is given for light polarised across c, where the crystal conducts best. That polarisation's ε₁ first rises through zero at 4.42 eV, but with an ε₂ of 5.4 that is too damped to count as a plasmon. The lowest zero that is sharp, or has little loss, is the plasmon at 14.89 eV.", "Up to 8 eV, the mean ε₂ of the transitions between bands has local peaks of 46 at 0.6 eV and 8.8 at 4.8 eV. For light polarised across c, the ε₂ of the transitions between bands is already over 1 at 0.3 eV, the lowest energy that is looked at, so no onset is given. A clear window, in which it stays under 1 just above the plasmon, is looked for only where the plasmon lies under 5 eV.", "At 633 nm, by axis, ε is −7.0 + 25i across c and 7.3 + 17i along c. Depending on the polarisation, it reflects 63% across c and 47% along c, a contrast of 16 points.", "Between 0.5 and 5 eV, a small sphere of it in water absorbs with its most prominent peak at 4.09 eV, where its cross-section for each volume is 66 μm² per μm³ and ε is −2.1 + 5.3i for the polarisation that absorbs most. The sphere's plasmon needs ε₁ near −3.5 and a small ε₂.", "From 0.85 eV to 2.75 eV, ε₁ is negative for one polarisation and positive for another, and that is the widest of several such stretches. But to count as hyperbolic it has to be larger in size than ε₂ in both, and no such range is 0.05 eV wide. Within that stretch it comes nearest at 2.40 eV, where ε is −11 + 23i across c and 12 + 25i along c."]}, "run_times": {"this_property": ["r²SCAN single point with independent-particle optics (10 atoms, 400 k-points, 82 empty bands): 16 min on 4 vCPUs (AMD EPYC)."]}}